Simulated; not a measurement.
{"formula": "Ca3Sn2Si4O14", "space_group": "C2/c", "property": "relaxed structure and formation energy", "method": {"name": "r²SCAN", "program": "dft", "known_error": "On oxides and halides in our tests, it missed measured formation enthalpies by 0.07 eV per atom and volumes by 1% on average. Its competing phases and elements may have used any of our builds. Put on one zero, their energies agreed within 0.13 meV per atom in nine of ten, but about one magnetic run in fifty ended in another state."}, "notes": ["A learned potential took the relaxation's first steps, and DFT finished it. No distortion of lower symmetry was looked for, except any that an order of spins or orbitals brings, so the crystal may be unstable against one.", "The values with spin–orbit coupling rest on a further run, with no atom moved. All the others leave it out.", "The hull is built from a list of measured and predicted phases of these elements, in the same method. Most of those were relaxed by a learned potential and then loosely by DFT, which in a few left the potential's cell as it was.", "A label such as Ca1 counts that element's sites, in the structure's order.", "The relaxed crystal is itself among the listed phases, one from the Materials Project.", "The gap in r²SCAN is typically 20 to 30% too narrow, by our tests."], "caution": "Some of these results are doubtful; see the notes after them.", "values": {"formation_energy_eV_per_atom": -2.823, "energy_above_hull_meV_per_atom": 75, "cohesive_energy_eV_per_atom": 5.92, "band_gap_eV": 3.61, "gap_is_direct": true, "least_direct_gap_eV": 3.61, "density_g_per_cm3": 3.85, "volume_Å3_per_atom": 13.03, "magnetic_order": "none", "formation_energy_with_spin_orbit_eV_per_atom": -2.821, "band_gap_with_spin_orbit_eV": 3.61, "least_direct_gap_with_spin_orbit_eV": 3.62, "dimensions_of_bonding": 3, "is_polar": false, "nearest_neighbours_Å": {"Si–O": 1.58, "Sn–O": 2.01, "Ca–O": 2.23}, "neighbours": {"Ca1": "8 O (4 at 2.44 to 2.46 and 4 at 2.86 to 3.12 Å) [2 more O at 3.65 Å]", "Ca2": "7 O at 2.23 to 2.89 Å [2 more O at 3.42 to 3.49 Å]", "Sn1": "6 O (2 at 2.01 and 4 at 2.09 Å) [SnO₆ octahedron, angles 85 to 95°]", "Sn2": "4 O (2 at 2.11 and 2 at 2.47 Å, the nearest two 90° apart) [SnO₄, all to one side, with angles of 76, 85, 90 and 154°]", "Si1 and Si2": "4 O at 1.58 to 1.70 Å [SiO₄ tetrahedron, angles 104 to 121°]", "O1": "1 Si at 1.61 Å, 1 Sn at 2.09 Å (Si–O–Sn 132°) and 1 Ca at 2.46 Å", "O2": "2 Sn at 2.01 and 2.11 Å (102° apart) and 2 Ca at 2.32 and 2.86 Å", "O3 and O7": "1 Si at 1.58 to 1.59 Å and 2 Ca at 2.23 to 2.44 Å", "O4": "1 Si at 1.62 Å and 2 Sn at 2.09 and 2.47 Å", "O5": "2 Si at 1.65 and 1.67 Å (123° apart) and 2 Ca at 2.89 and 3.12 Å", "O6": "2 Si at 1.68 and 1.70 Å (120° apart) and 2 Ca at 2.59 and 2.64 Å"}, "shortest_distances_of_other_pairs_Å": {"Si–Si": 2.91, "Ca–Si": 3.03, "Sn–Sn": 3.2, "Sn–Si": 3.38, "Ca–Ca": 3.52, "Ca–Sn": 3.52}, "lowest_mixture_of_other_formulas": [{"formula": "CaSnSiO5", "space_group": "C2/c", "share_of_atoms": 0.522, "formation_energy_eV_per_atom": -2.752, "structure_is_from": "the Materials Project"}, {"formula": "CaSiO3", "space_group": "P-1", "share_of_atoms": 0.326, "formation_energy_eV_per_atom": -3.277, "structure_is_from": "the Materials Project"}, {"formula": "SiO2", "space_group": "P3_221", "share_of_atoms": 0.13, "formation_energy_eV_per_atom": -3.021, "structure_is_from": "the Materials Project"}, {"formula": "Sn", "share_of_atoms": 0.022}], "energy_above_that_mixture_meV_per_atom": 75}, "structure": {"cell": {"a": 16.201, "b": 7.457, "c": 11.415, "beta": 119.66}, "sites": [["Ca", "4e", 0, 0.3343, 0.25], ["Ca", "8f", 0.2357, 0.0171, 0.5068], ["Sn", "4a", 0, 0, 0], ["Sn", "4e", 0, 0.8069, 0.25], ["Si", "8f", 0.1262, 0.3859, 0.0812], ["Si", "8f", 0.1947, 0.2664, 0.7078], ["O", "8f", 0.0495, 0.253, 0.0849], ["O", "8f", 0.071, 0.0065, 0.397], ["O", "8f", 0.1057, 0.4835, 0.9453], ["O", "8f", 0.1125, 0.1174, 0.6701], ["O", "8f", 0.1518, 0.468, 0.705], ["O", "8f", 0.2287, 0.2709, 0.128], ["O", "8f", 0.2498, 0.2641, 0.6254]], "relaxed_in": "r²SCAN", "before_relaxation": {"source": "a calculated one from the Materials Project", "space_group": "C2/c", "cell": {"a": 16.519, "b": 7.529, "c": 11.547, "beta": 120.35}, "sites": [["Ca", "4e", 0, 0.3165, 0.25], ["Ca", "8f", 0.2352, 0.0181, 0.5036], ["Sn", "4a", 0, 0, 0], ["Sn", "4e", 0, 0.8046, 0.25], ["Si", "8f", 0.1255, 0.3872, 0.0784], ["Si", "8f", 0.1948, 0.2641, 0.7076], ["O", "8f", 0.0493, 0.2557, 0.0833], ["O", "8f", 0.0701, 0.0134, 0.3971], ["O", "8f", 0.1047, 0.481, 0.9405], ["O", "8f", 0.113, 0.1164, 0.674], ["O", "8f", 0.1526, 0.4663, 0.7025], ["O", "8f", 0.2274, 0.2704, 0.1268], ["O", "8f", 0.2473, 0.2601, 0.6229]]}}, "notes_on_the_results": {"notes": ["Through its 8 O, Ca1 shares edges with 2 Ca, 3 Sn and 2 Si, and corners with 2 Ca and 4 Si. Through its 7 O, Ca2 shares edges with 3 Ca and 2 Si, and corners with 1 Ca, 2 Sn and 5 Si. Through its 6 O, Sn1 shares edges with 2 Ca and 2 Sn, and corners with 2 Ca and 4 Si. Through its 4 O, Sn2 shares edges with 1 Ca and 2 Sn, and corners with 2 Ca and 2 Si. Through its 4 O, Si1 shares edges with 2 Ca, and corners with 3 Ca, 1 Sn and 2 Si (Si–O–Si 120 to 123°). Through its 4 O, Si2 shares an edge with 1 Ca, and corners with 4 Ca, 2 Sn and 2 Si (Si–O–Si 120 to 123°).", "The formation energy is relative to fcc Ca, grey Sn, diamond Si and O₂ molecules.", "Learned potentials relaxed some other structures of this formula and put them higher, and DFT didn't calculate them, so one may still be lower.", "No moments survive from a start with parallel spins.", "The band gap is direct, at Γ. The valence bands are as high at a point near k = (1, 0.27, 0), to within 0.01 eV. Here k is in the reciprocal axes of the conventional cell."]}, "run_times": {"relaxation_and_ground_state": ["The learned potential PET-MAD, first guess at the structure, which DFT may not use (46 atoms): 18 s on 4 vCPUs (AMD EPYC).", "r²SCAN single point, 2 runs (46 atoms): 14 s (18 k-points, spin-polarised) and 25 s (72 k-points) on 16 vCPUs.", "r²SCAN single point (46 atoms, 12 k-points): 37 s on 4 vCPUs (Intel Xeon).", "r²SCAN relaxation (46 atoms, 18 k-points, 8 steps): 25 s on 16 vCPUs (AMD EPYC).", "r²SCAN single point with band energies, 2 runs (46 atoms, 18 k-points): 14 s (bands at 25 k-points) and 19 s (bands at 53 k-points) on 16 vCPUs (AMD EPYC).", "r²SCAN+SOC single point with band energies (46 atoms, 12 k-points, bands at 12 k-points): 34 s on 16 vCPUs (AMD EPYC).", "Together these used 39 vCPU-minutes."]}}